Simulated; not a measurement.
{"formula": "PdAu5Zn6", "space_group": "Cmmm", "property": "orbital make-up of the electronic states", "method": {"name": "r²SCAN, with Löwdin's projections of the states", "program": "our DFT code", "known_error": "In our tests on 61 crystals, our DFT code and VASP agreed within 0.05 eV on a centre and 1 point on a share nine times in ten, but another choice of orbitals often changes a share by 10 to 60% of itself, and typically moves a centre by 0.1 eV, or by 0.3 for an early metal's d and 0.7 for a metal's p."}, "notes": ["Our DFT code projects the states on free atoms' orbitals, made orthogonal by Löwdin's method, and our own script averages over energy, so counts and shares are approximate.", "A shell's centre is the mean energy of the middle 80% of its filled states, over all its element's atoms, and its marks are the means around their 10% and 90% points. Its count includes its share of the bonds, so a formally empty shell has one too.", "In our tests against measurement (in arXiv:1505.05245 and arXiv:2007.11150), r²SCAN put the d states of Zn and Cd 1.6 to 3.2 eV too high.", "Energies are from the Fermi level, and states are counted down to −12 eV, or −17 for Zn 3d. A shell may have gaps between its marks, so its centre is a mean and needn't be a level. Weight in a distant band can pull a mark far out, and the centre too.", "Densities of states are of both spins, and are converged to about 5%, except beside narrow peaks and in dips. Those at the Fermi level are averaged over about 0.1 eV, so beside a steep edge they take in its tail.", "These states are calculated without spin–orbit coupling, which would split Au 5d."], "caution": "Some of these results are doubtful; see the notes after them.", "structure": {"cell": {"a": 4.442, "b": 13.359, "c": 6.201}, "sites": [["Pd", "2a", 0, 0, 0], ["Au", "2d", 0, 0, 0.5], ["Au", "4i", 0, 0.3362, 0], ["Au", "4j", 0, 0.3294, 0.5], ["Zn", "4l", 0, 0.5, 0.2479], ["Zn", "8n", 0, 0.163, 0.244]], "relaxed_in": "r²SCAN", "starting_structure": "a calculated one from the Alexandria database"}, "values": {"filled_shells": {"Pd 4d": {"electrons_per_atom": 9.6, "centre_eV": -3.12, "lower_mark_eV": -5.5, "upper_mark_eV": -1.8}, "Au 5d": {"electrons_per_atom": 9.8, "centre_eV": -5.14, "lower_mark_eV": -7.2, "upper_mark_eV": -3.6}, "Zn 3d": {"electrons_per_atom": 10.0, "centre_eV": -7.82, "lower_mark_eV": -8.2, "upper_mark_eV": -6.7}}, "states_at_the_fermi_level_per_eV_per_atom": 0.25, "mean_states_per_eV_per_atom_in_ranges_from_the_fermi_level": {"−1.5 to 0 eV": 0.3, "−0.3 to 0 eV": 0.26, "0 to 0.3 eV": 0.24, "0 to 1.5 eV": 0.22}, "shares_at_the_fermi_level_percent": {"Au 5d": 10, "Pd 4d": 6, "Zn 3d": 1, "the rest": 83}, "states_at_the_fermi_level_per_eV_per_atom_of_its_element": {"Pd 4d": 0.17, "Au 5d": 0.058, "Zn 3d": 0.005}}, "ground_state": {"method": "r²SCAN", "program": "our DFT code", "energy_above_hull_meV_per_atom": 7, "magnetic_order": "none"}, "notes_on_the_results": {"notes": ["Within 1.5 eV of the Fermi level the density of states, per eV and atom and averaged over about 0.1 eV, is highest (0.36) at −1.45 eV. Within 1.5 eV of the Fermi level it is lowest (0.19) at +1.15 eV.", "The rest of the states lies in shells that aren't named, such as most elements' outer s, or in no orbital, as between the atoms. At the Fermi level it is so large that the named shells are a poor description. Most metals' empty p shells aren't projected on, so their neighbours' counts and shares take in part of that weight."]}, "run_times": {"this_property": ["Our DFT code, r²SCAN single point with density of states (12 atoms, 486 k-points, 2,816-point k-mesh for the density of states): 33 s on 16 vCPUs (AMD EPYC)."]}}